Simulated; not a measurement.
{"formula": "V3PdN", "space_group": "Pm-3m", "property": "magnetic moments under pressure", "method": {"name": "r²SCAN, from cells of slightly less and more volume with the shape and atoms relaxed, at 0 K", "program": "dft", "known_error": "In our tests of r²SCAN on three strongly magnetic metals, the net moment's fall with pressure was within 12% of the measured one in two of them, but three times too small in YFe₂, and in 29 crystals whose d ln m/d ln V was 1 or more, another meta-GGA found no magnetic order in half, and typically differed by a factor of two in the rest."}, "notes": ["The remaining notes are on the crystal's structure and ground state.", "r²SCAN can give a metal moments that are too large, or that the real one lacks, and can choose the wrong order."], "caution": "The crystal's structure or ground state is in some doubt; see the notes after the results.", "structure": {"cell": {"a": 3.946}, "sites": [["V", "3c", 0, 0.5, 0.5], ["Pd", "1a", 0, 0, 0], ["N", "1b", 0.5, 0.5, 0.5]], "relaxed_in": "r²SCAN", "starting_structure": "a calculated one from the Alexandria database"}, "values": {"log_moment_slope_with_log_volume": 2.56, "hydrostatic_bulk_modulus_GPa": 207}, "ground_state": {"method": "r²SCAN", "program": "dft", "energy_above_hull_meV_per_atom": 29, "magnetic_order": "antiferromagnetic"}, "notes_on_the_results": {"notes": ["With 2% less and more volume (steps of 0.02 in ln V), and the shape and atoms relaxed, in the same magnetic order, the pressure changes by +4.34 and −3.93 GPa, which is a bulk modulus of 207 GPa.", "The integral of the spin density's size, which is 0.75 μB per atom, changes by −5.07% when squeezed and by +5.16% when stretched, so d ln m/d ln V is 2.56.", "The remaining notes are on the crystal's structure and ground state.", "In its magnetic order, a distortion strains the crystal by up to 0.7% and shifts atoms by up to 0.03 Å, which is averaged out in the structure that is given."]}, "run_times": {"this_property": ["r²SCAN relaxation in a fixed cell, 6 runs (10 atoms, 700 k-points, spin-polarised): from 22 s (2 steps) to 36 s (4 steps) on 16 vCPUs (AMD EPYC), summing to 2.8 min."]}}